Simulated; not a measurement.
{"formula": "Sr2AcPaO6", "space_group": "P2_1/c", "property": "orbital make-up of the electronic states", "method": {"name": "r²SCAN, with Löwdin's projections of the states", "program": "our DFT code", "known_error": "In our tests on 61 crystals, our DFT code and VASP agreed within 0.05 eV on a centre and 1 point on a share nine times in ten, but another choice of orbitals often changes a share by 10 to 60% of itself, and typically moves a centre by 0.1 eV, or by 0.3 for an early metal's d and 0.7 for a metal's p."}, "notes": ["Our DFT code projects the states on free atoms' orbitals, made orthogonal by Löwdin's method, and our own script averages over energy, so counts and shares are approximate.", "A shell's centre is the mean energy of the middle 80% of its filled states, over all its element's atoms, and its marks are the means around their 10% and 90% points. Its count includes its share of the bonds, so a formally empty shell has one too.", "What a shell has below the lowest energy that is counted, as in the 2s bands of N, O and F, is left out, so its count can be short.", "Energies are from the valence-band top, and states are counted down to −12 eV. A shell may have gaps between its marks, so its centre is a mean and needn't be a level. Weight in a distant band can pull a mark far out, and the centre too.", "In reality the 5f states of Pa are much changed by spin–orbit coupling and by correlation, which are left out, so their figures are only a rough guide.", "The shares of the highest filled and the lowest empty state are means over any states that are degenerate with them. Those within 0.3 eV can differ, since a flatter band nearby can outweigh that state.", "The rest of the states lies in shells that aren't named, such as most elements' outer s, or in no orbital, as between the atoms. Most metals' empty p shells aren't projected on, so their neighbours' counts and shares take in part of that weight.", "The empty d shell of Sr is projected on for the shares, and not for the counts.", "The d shells of Sr, Ac and Pa are wide enough to take in part of the neighbours' states, so their weight in the filled states can be too high.", "The f shell of Ac is empty in the free atom, so its count is mixed in from other states, and its weight in the filled states depends much on the projection.", "The remaining notes are on the crystal's structure and ground state.", "Few compounds of Pa have been made, so a missing competing phase is likelier than usual.", "Where empty 5f levels set the gap, that in r²SCAN can be far narrower than a hybrid functional's, and we haven't tested it against measurement.", "With spin–orbit coupling a gap in r²SCAN is usually too narrow, so it needn't be nearer the real one than the gap without."], "structure": {"cell": {"a": 6.115, "b": 6.349, "c": 10.722, "beta": 124.64}, "sites": [["Sr", "4e", 0.2303, 0.0474, 0.7431], ["Ac", "2a", 0, 0, 0], ["Pa", "2d", 0.5, 0, 0.5], ["O", "4e", 0.1529, 0.1762, 0.4452], ["O", "4e", 0.2458, 0.7164, 0.4218], ["O", "4e", 0.3934, 0.0676, 0.2696]], "relaxed_in": "r²SCAN", "starting_structure": "a calculated one from the Alexandria database"}, "values": {"filled_shells": {"Ac 6d": {"electrons_per_atom": 1.2, "centre_eV": -2.05, "lower_mark_eV": -3.0, "upper_mark_eV": -0.8}, "Ac 5f": {"electrons_per_atom": 0.5, "centre_eV": -1.43, "lower_mark_eV": -3.6, "upper_mark_eV": -0.3}, "Pa 6d": {"electrons_per_atom": 1.7, "centre_eV": -2.54, "lower_mark_eV": -3.0, "upper_mark_eV": -1.7}, "Pa 5f": {"electrons_per_atom": 1.5, "centre_eV": -1.32, "lower_mark_eV": -2.1, "upper_mark_eV": -0.3}, "O 2p": {"electrons_per_atom": 4.9, "centre_eV": -1.51, "lower_mark_eV": -2.8, "upper_mark_eV": -0.4}}, "shares_within_0.3_eV_of_the_valence_band_top_percent": {"O 2p": 80, "Pa 5f": 6, "Sr 4d": 2, "Ac 5f": 2, "Ac 6d": 1, "the rest": 9}, "shares_within_0.3_eV_of_the_conduction_band_bottom_percent": {"Pa 5f": 96, "Sr 4d": 2, "Ac 6d": 1}, "shares_of_the_highest_filled_state_percent": {"O 2p": 80, "Pa 5f": 5, "Sr 4d": 2, "Ac 5f": 1, "the rest": 11}, "shares_of_the_lowest_empty_state_percent": {"Pa 5f": 94, "Sr 4d": 4, "Ac 6d": 1, "O 2p": 1, "the rest": 1}}, "ground_state": {"method": "r²SCAN", "program": "our DFT code", "energy_above_hull_meV_per_atom": 21, "magnetic_order": "none"}, "run_times": {"this_property": ["Our DFT code, r²SCAN single point with density of states, 2 runs (20 atoms, 48 k-points, 567-point k-mesh for the density of states): 98 s to 1.7 min each on 16 vCPUs (Intel Xeon).", "Of these, the runs added for the analysis of the shells (methods run: r²SCAN) used 26 vCPU-minutes.", "Of these, the runs added for the analysis of the band edges (methods run: r²SCAN) used 27 vCPU-minutes.", "A calculation may also rest on runs that weren't added for it."]}}